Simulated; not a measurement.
{"formula": "C10H12O14Y2", "space_group": "P-1", "property": "spin–orbit splittings at the band edges", "method": {"name": "r²SCAN with spin–orbit coupling", "program": "dft", "known_error": "In our tests on 11 semiconductors with no atom heavier than tellurium, r²SCAN's split-off energies were typically 5% under the measured ones (in Carrier and Wei, arXiv:cond-mat/0403409), while its gaps are usually too narrow, and its spin splittings have had only one test against measurement (Sakano et al., arXiv:1205.3005)."}, "notes": ["The bands, and so the gap, were made self-consistent with spin–orbit coupling, with no atom moved.", "The crystal has an inversion, which with time reversal keeps every level twofold, so no band's spins are split.", "Coordinates of k are in the reciprocal axes of the conventional cell.", "The remaining notes are on the crystal's structure and ground state.", "The gap in r²SCAN+rVV10 is typically 20 to 30% too narrow, by our tests."], "values": {"r²SCAN_gap_without_the_coupling_eV": 4.13, "r²SCAN_gap_with_the_coupling_eV": 4.13, "valence_top_at": "zone-boundary point k = (0.5, 0, 0)", "conduction_bottom_at": "near k = (−0.5, 0.42, 0.08)", "valence_spin_splitting_meV": 0, "valence_spin_splitting_coefficient_α_eV_Å": 0, "conduction_spin_splitting_meV": 0, "conduction_spin_splitting_coefficient_α_eV_Å": 0}, "structure": {"cell": {"a": 6.579, "b": 7.424, "c": 7.952, "alpha": 100.81, "beta": 102.55, "gamma": 100.72}, "sites": [["Y", "2i", 0.0375, 0.1162, 0.2988], ["H", "2i", 0.2061, 0.4861, 0.0632], ["H", "2i", 0.3686, 0.147, 0.0945], ["H", "2i", 0.3563, 0.6356, 0.9636], ["H", "2i", 0.4235, 0.6942, 0.3668], ["H", "2i", 0.4455, 0.4473, 0.7462], ["H", "2i", 0.5154, 0.2186, 0.291], ["C", "2i", 0.1215, 0.5371, 0.5162], ["C", "2i", 0.1485, 0.759, 0.0946], ["C", "2i", 0.2999, 0.6301, 0.0822], ["C", "2i", 0.3394, 0.1603, 0.7321], ["C", "2i", 0.4823, 0.6734, 0.2484], ["O", "2i", 0.0516, 0.7956, 0.9539], ["O", "2i", 0.12, 0.8227, 0.2433], ["O", "2i", 0.2014, 0.7018, 0.6127], ["O", "2i", 0.2029, 0.0919, 0.5814], ["O", "2i", 0.2191, 0.4288, 0.446], ["O", "2i", 0.3143, 0.0873, 0.859], ["O", "2i", 0.3664, 0.1773, 0.2192]], "relaxed_in": "r²SCAN+rVV10", "starting_structure": "a measured one from the Crystallography Open Database"}, "ground_state": {"method": "r²SCAN+rVV10", "program": "dft", "energy_above_hull_meV_per_atom": 83, "magnetic_order": "none"}, "notes_on_the_results": {"notes": ["Without the coupling, neither edge is a threefold level that lies clear of the other bands, so no split-off energy is given."]}, "run_times": {"this_property": ["r²SCAN single point, 2 runs (38 atoms): 8 s (36 k-points) and 18 s (120 k-points) on 16 vCPUs (AMD EPYC).", "r²SCAN single point with band energies, 2 runs (38 atoms, 36 k-points): 9 s (bands at 29 k-points) and 20 s (bands at 140 k-points) on 16 vCPUs (AMD EPYC).", "r²SCAN+SOC single point with band energies (38 atoms, 36 k-points, with a search for the band edges over many further k-points): 23 s on 16 vCPUs (AMD EPYC).", "Together these used 21 vCPU-minutes."]}}